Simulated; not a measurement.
{"material": "Y on CdTe(001)", "family": "semiconductors under one contact", "design": {"semiconductor": "CdTe", "face": "(001)", "contact": "Y"}, "name": "Y on CdTe(001)", "semiconductor": "CdTe", "semiconductor_face": "(001)", "contact": "Y", "contact_structure": "hcp", "contact_space_group": "P6_3/mmc", "spin": "none, so any magnetic order is left out", "terminating_element": null, "segregated_element": null, "method": "Periodic cells of alternating semiconductor and contact, each with two interfaces and its own orientation of the contact, which takes the strain. The learned potential PET-MAD chose each cell's endings and arrangement. Our DFT code then relaxed all but the semiconductor's middle in r²SCAN (PAW, 480 eV). A barrier joins r²SCAN's Fermi level to the bulk's HSE06 band edges through the electrostatic potential in that middle, with spin–orbit coupling in the valence edge. It and the interface energy are means of the cell's two interfaces. The interface energy is against the bulk semiconductor and the strained contact, whose strain energy is the learned potential's, at the chemical potentials given, which are in the middle of any range that is left free, and against the pure element for any added atoms. That with no reservoir has each cell at the potentials that favour it least, of those that the two crystals allow. A relaxation has settled once its forces are under 0.12 eV/Å and the next step promises under 0.03 eV, or once they are under 0.35 eV/Å and two steps have gained under 0.03 eV.", "check_against_measurements": {"summary": "The calculated electron barriers were compared with 84 published values, for cleanly laid metals and a few silicides on 16 semiconductors, and their difference between two semiconductors under one contact was 0.42 eV off (root mean square), or 0.38 eV without two partly finished cases. Diamond, SiC, GaN and ZnO were then set aside, as their barriers had been 0.6 to 1.2 eV off in separate checks of changing the contact, and on the other eleven it was 0.30 eV off, against 0.58 eV for predicting none, with barriers that were 0.16 eV too low on average, and nearly 0.4 eV on ZnS, ZnTe and CdTe. The difference between two contacts on one III–V crystal was worse than predicting none, and so was that between two nitrides or other such compounds on Si or Ge. On Ge, counting a later comparison, six of the seven contacts that were calculated under 0.35 eV measure 0.49 to 0.60. The ordered alloys, InAs, GaSb, AlSb, AlP, BP, BAs, BeTe, CdSe, the polar faces of CdS, compound contacts on any of these but Si and Ge, hole barriers, interface energies and the effect of changing the face are unchecked.", "properties": {"electron barrier": {"bar": "missed, with an error in a change of 0.42 eV, against a bar of 0.40 and 1.50 for predicting no change, once two partly finished cases are counted", "least_change_taken_as_resolved": "0.45 eV"}}, "failed": {"a barrier's change between two contacts on one III–V crystal": "an error in a change of 0.22 eV, against a bar of 0.40 and 0.17 for predicting no change", "a barrier's change between two nitrides or other such compounds on Si or Ge": "an error in a change of 0.36 eV, against a bar of 0.40 and 0.26 for predicting no change"}}, "notes": ["every interface is clean and at 0 K; the search lets the outer 3 to 4 Å of each crystal mix, which for a reactive metal can take up most or all of the contact, as that may be only 11 Å thick", "the search is short and can miss the lowest arrangement, and the barriers have no image lowering or band bending", "the k-mesh is shifted to leave out the zone's centre, so states at a band's very edge aren't sampled; a negative barrier means that the Fermi level lies in the band, and its size is rough", "VASP supplied the band edges' small steps from the k-mesh to the true extrema, and the spin–orbit shift"], "caution": "Some of these results are doubtful; see the notes after them.", "electron_barrier_eV": -0.13, "hole_barrier_eV": 1.37, "hse06_band_gap_eV": 1.24, "interface_energy_J_per_m2": -2.34, "interface_energy_with_no_reservoir_J_per_m2": -1.85, "values_are": "means over the cells", "cells_without_a_result": 0, "barrier_standard_error_eV": 0.18, "barrier_standard_error_is": "from the difference between a cell's two interfaces", "chemical_potentials_against_the_elements_eV": {"Cd": -0.57, "Te": -0.57, "Y": 0.0}, "cells": [{"contact_face": "(0001)", "contact_strains_percent": [6.9, 2.8], "area_angstrom2": 64.6, "formula": "Cd20Te27Y28", "electron_barrier_eV": -0.13, "hole_barrier_eV": 1.37, "interface_energy_J_per_m2": -2.34, "rough_electron_barriers_at_the_semiconductors_upper_and_lower_faces_from_the_field_in_its_middle_eV": [-0.32, 0.05], "k_mesh": [4, 4, 1], "largest_force_eV_per_angstrom": 0.053, "relaxation_settled": true, "thickest_mixed_layer_angstrom": 6.4, "contact_atoms": 28, "contact_atoms_over_3.6_angstrom_from_the_semiconductors": 7, "structure_from_the_learned_potential": {"lattice_angstrom": [[4.639, 4.639, 0.0], [-9.278, 4.639, 0.0], [-5.558, 0.577, 38.947]], "species": ["Te", "Y", "Y", "Y", "Y", "Y", "Te", "Te", "Y", "Te", "Y", "Y", "Te", "Cd", "Cd", "Y", "Cd", "Y", "Te", "Te", "Te", "Cd", "Cd", "Cd", "Te", "Te", "Te", "Cd", "Cd", "Cd", "Te", "Te", "Te", "Cd", "Cd", "Cd", "Te", "Te", "Te", "Cd", "Cd", "Cd", "Te", "Te", "Te", "Cd", "Cd", "Cd", "Te", "Te", "Te", "Cd", "Cd", "Y", "Y", "Y", "Te", "Te", "Te", "Te", "Y", "Y", "Y", "Y", "Y", "Y", "Y", "Y", "Y", "Y", "Y", "Y", "Y", "Y", "Y"], "cartesian_positions_angstrom": [[-2.873, 4.014, -16.639], [3.015, 4.945, -16.129], [-7.458, 5.304, -16.142], [0.05, 3.608, -16.213], [-4.304, 6.727, -16.082], [-0.786, 7.205, -15.755], [-0.226, 1.617, -13.771], [-5.296, 5.008, -13.589], [-2.299, 4.28, -13.573], [0.579, 5.49, -13.603], [2.362, 3.001, -13.135], [-3.378, 8.213, -13.003], [-2.285, 3.183, -10.849], [-7.93, 5.834, -10.569], [3.579, 3.7, -10.506], [-4.798, 4.768, -10.45], [-2.507, 7.204, -10.378], [0.324, 4.811, -10.325], [-4.755, 2.389, -8.27], [0.118, 2.552, -8.25], [-4.666, 6.747, -8.18], [-2.274, 2.315, -6.621], [-2.332, 6.954, -6.496], [2.287, 2.318, -6.5], [-2.32, 4.639, -4.92], [-6.959, 4.639, -4.92], [2.32, 4.639, -4.92], [0.0, 0.0, -3.28], [0.0, 4.639, -3.28], [-4.639, 4.639, -3.28], [0.0, 2.32, -1.64], [0.0, 6.959, -1.64], [-4.639, 6.959, -1.64], [-2.32, 6.959, 0.0], [2.32, 2.32, 0.0], [-2.32, 2.32, 0.0], [-6.959, 4.639, 1.64], [2.32, 4.639, 1.64], [-2.32, 4.639, 1.64], [0.0, 4.639, 3.28], [-4.639, 4.639, 3.28], [0.0, 0.0, 3.28], [0.0, 6.959, 4.92], [-4.639, 6.959, 4.92], [0.0, 2.32, 4.92], [2.341, 2.204, 6.569], [-2.33, 2.292, 6.462], [-2.32, 7.122, 6.575], [1.919, 4.608, 8.098], [-2.221, 4.654, 8.07], [-6.516, 4.661, 8.47], [-0.516, 1.334, 9.427], [-4.974, 7.582, 9.826], [-4.121, 4.258, 10.312], [-0.187, 4.372, 10.258], [-7.655, 4.976, 11.391], [-1.379, 6.775, 11.841], [-2.157, 2.727, 12.054], [1.697, 3.438, 12.339], [-4.993, 5.776, 12.664], [-0.581, 4.4, 14.247], [3.296, 5.285, 14.272], [-4.241, 3.361, 14.334], [-3.223, 7.345, 14.506], [-7.12, 6.222, 14.781], [-0.035, 2.314, 17.255], [-5.383, 7.934, 17.245], [-2.642, 5.076, 17.092], [1.087, 5.885, 17.073], [-6.279, 4.057, 17.332], [3.109, 5.216, 20.077], [-7.062, 6.317, 19.985], [-3.95, 3.397, 19.919], [-0.553, 4.55, 19.945], [-3.414, 7.116, 19.992]]}, "structure_relaxed_in_r2scan": {"lattice_angstrom": [[4.639, 4.639, 0.0], [-9.278, 4.639, 0.0], [-5.574, 0.62, 38.965]], "species": ["Te", "Y", "Y", "Y", "Y", "Y", "Te", "Te", "Y", "Te", "Y", "Y", "Te", "Cd", "Cd", "Y", "Cd", "Y", "Te", "Te", "Te", "Cd", "Cd", "Cd", "Te", "Te", "Te", "Cd", "Cd", "Cd", "Te", "Te", "Te", "Cd", "Cd", "Cd", "Te", "Te", "Te", "Cd", "Cd", "Cd", "Te", "Te", "Te", "Cd", "Cd", "Cd", "Te", "Te", "Te", "Cd", "Cd", "Y", "Y", "Y", "Te", "Te", "Te", "Te", "Y", "Y", "Y", "Y", "Y", "Y", "Y", "Y", "Y", "Y", "Y", "Y", "Y", "Y", "Y"], "cartesian_positions_angstrom": [[-2.846, 3.949, -16.709], [3.052, 4.873, -16.1], [-7.508, 5.275, -16.148], [0.081, 3.587, -16.225], [-4.293, 6.654, -16.13], [-0.753, 7.254, -15.732], [-0.229, 1.625, -13.777], [-5.324, 5.002, -13.634], [-2.318, 4.28, -13.639], [0.577, 5.475, -13.638], [2.381, 3.016, -13.136], [-3.41, 8.187, -13.046], [-2.306, 3.189, -10.895], [-7.91, 5.829, -10.56], [3.578, 3.683, -10.519], [-4.79, 4.804, -10.469], [-2.567, 7.28, -10.367], [0.278, 4.845, -10.333], [-4.728, 2.443, -8.249], [0.105, 2.557, -8.242], [-4.683, 6.805, -8.151], [-2.283, 2.32, -6.644], [-2.327, 6.944, -6.528], [2.262, 2.32, -6.51], [-2.32, 4.639, -4.92], [-6.959, 4.639, -4.92], [2.32, 4.639, -4.92], [0.0, 0.0, -3.28], [0.0, 4.639, -3.28], [-4.639, 4.639, -3.28], [0.0, 2.32, -1.64], [0.0, 6.959, -1.64], [-4.639, 6.959, -1.64], [-2.32, 6.959, 0.0], [2.32, 2.32, 0.0], [-2.32, 2.32, 0.0], [-6.959, 4.639, 1.64], [2.32, 4.639, 1.64], [-2.32, 4.639, 1.64], [0.0, 4.639, 3.28], [-4.639, 4.639, 3.28], [0.0, 0.0, 3.28], [0.0, 6.959, 4.92], [-4.639, 6.959, 4.92], [0.0, 2.32, 4.92], [2.341, 2.213, 6.588], [-2.33, 2.294, 6.477], [-2.318, 7.115, 6.587], [1.924, 4.618, 8.079], [-2.251, 4.649, 8.04], [-6.555, 4.661, 8.398], [-0.521, 1.278, 9.463], [-5.054, 7.607, 10.02], [-4.158, 4.303, 10.324], [-0.201, 4.386, 10.246], [-7.625, 5.015, 11.425], [-1.395, 6.799, 11.744], [-2.183, 2.742, 12.044], [1.69, 3.422, 12.31], [-4.957, 5.749, 12.726], [-0.6, 4.359, 14.258], [3.308, 5.236, 14.268], [-4.276, 3.308, 14.336], [-3.25, 7.37, 14.545], [-7.14, 6.21, 14.788], [-0.01, 2.29, 17.293], [-5.386, 7.941, 17.265], [-2.618, 5.075, 17.091], [1.087, 5.88, 17.086], [-6.262, 4.089, 17.37], [3.11, 5.22, 20.085], [-7.044, 6.313, 19.977], [-3.942, 3.399, 19.91], [-0.525, 4.567, 19.924], [-3.375, 7.089, 19.971]]}}], "notes_on_the_results": {"notes": ["in cell 1 the two interfaces together are rich in the semiconductor's anions, as the search could choose among a face's endings and add atoms; a real contact with fewer to draw on could have another barrier", "at electron barriers under 0.12 eV the Fermi level is inside r²SCAN's own conduction band, whose electrons may hold the barrier up", "in its cell the two crystals have mixed, so the interface isn't abrupt: the barrier there is that of the mixed layer found, and not of the contact's own crystal and face, and the interface energy includes the heat of that reaction, as far as this thin cell and short search let it go", "the search could add or remove atoms at the chemical potentials given, as if from a reservoir, and the interface energy includes what that gained; had the two crystals been their only source, with pure elements left over, the same cells would give −1.85 J/m², or less if those elements reacted in turn", "the calculated gap is 0.2 to 0.4 eV narrower than the measured one"]}, "run_times": ["structure search with the learned potential PET-MAD, 2 runs (75 to 133 atoms): 511 to 652 s each on 16 vCPUs (AMD EPYC).", "r²SCAN relaxation in our DFT code (75 atoms): 105 s on 16 vCPUs (Intel Xeon).", "r²SCAN single point in our DFT code (75 atoms): 290 s on 16 vCPUs (AMD EPYC)."]}